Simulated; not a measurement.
{"material": "amorphous SiO₂/largely crystalline HfO₂ with an oxide layer of 50% Hg and 50% Ta", "family": "dipole layers between amorphous silica and largely crystalline hafnia", "design": {"dopant": "Hg", "codopant": "Ta", "share": 50}, "added_cations_1e14_per_cm2": {"Hg": 3.63, "Ta": 3.63}, "method": "Learned potentials made this structure. NEP89 quenched the two films, and PET-MAD relaxed them, and then, with every mass set to 25 u, melted the middle of the stack at 5000 K, held it at 3200 K for 4.5 ps, cooled it to 1400 K in 9 ps and then to 100 K, and relaxed it. r²SCAN at 500 eV (PAW, Γ point, dipole correction) then relaxed it for up to 12 steps, towards 0.12 eV/Å. Atoms tagged 0 stayed where the potentials put them, and those tagged 2 moved as one body. The undoped stacks' and crystalline oxides' values were calculated beforehand in the DFT code, with the same PAW files. A threshold shift is the vacuum step of a blank, which is the same stack with a layer of HfO₂, less this stack's.", "check_against_measurements": "This method missed its check: for six elements, differences between mean shifts were 0.32 V off, where 0.25 was allowed and predicting no change gives 0.44. That supports a large change's direction, and not its size. The other quantities are unchecked. No measured shift was compared for Hg.", "limits": "There is no silicon channel, gate metal or fixed charge, and the layer was put at the interface by hand. The potentials have no explicit long-range electrostatics. PET-MAD's energies favour large dipoles more than r²SCAN's do, so it probably exaggerates differences between layers. The slab's free faces can set its gap. The melt's height is fixed by an assumed volume for each oxide, which the added thickness mostly repeats.", "note": "This is one small glass. Its step scatters from glass to glass by 0.6 to 1.2 V, depending on the layer, so only the mean of many is a prediction. A state's shares are as the DFT code divides it among the atoms, and another division would give other shares.", "zero_of_the_shifts": "The blank only adds HfO₂ to HfO₂, which should shift nothing, yet its vacuum step lies 0.26 ± 0.05 V from that of the stack with no layer, for an unknown cause. So the zero of these shifts is unsure by about that much, and those from the blank were mostly more negative than the measured ones.", "r2SCAN": {"vacuum_step_hafnia_less_silica_eV": -1.133, "slab_gap_eV": 3.173, "highest_filled_state_shares": {"Si": 0.0, "O": 0.96, "Hf": 0.04, "Hg": 0.0, "Ta": 0.0}, "lowest_empty_state_shares": {"Si": 0.01, "O": 0.47, "Hf": 0.05, "Hg": 0.31, "Ta": 0.16}, "threshold_shift_V": -0.467, "largest_force_left_eV_per_angstrom": 0.098, "dopants": {"Hg": {"effective_coordination_number": 2.03, "oxygen_bond_angstrom": 1.984, "share_of_its_oxygens_on_Si": 0.38, "share_of_its_oxygens_on_Hf": 0.38}, "Ta": {"effective_coordination_number": 4.6, "oxygen_bond_angstrom": 1.905, "share_of_its_oxygens_on_Si": 0.11, "share_of_its_oxygens_on_Hf": 0.79}}, "Si_O_Si_bridges": 45, "oxygens_on_one_Si": 6, "O_O_bonds": 0}, "structure_from_the_learned_potentials": {"cell_angstrom": [10.5, 10.5, 29.0], "elements": "Si Si Si Si O Si O O O O O O O O Si O Si O O O O Si Si O Si O Si Si O Si O Si O O Si O O Si Si O Si O O O Si O Si O O O O O O O O Si O O O Si O O O O O O Si O O O Si O O O O Hf Hf Hf O O Hf O Hf O Hf O O Hf O O Hf Hf O O Hf Hf O O Hf Hf O O O O Hf O O Hf O Hf O O Hf O O O O O O O Hf O O O O Hf Hf O O O O O Hf Hf O O O O O O O O Hf Hf O O O O O Hg O O O O O Ta Ta Hg O Ta O O O Ta Hg Hg", "tags": "1011010101001010100110011001000000101001000111001101111100101101010111101222222221111221111221211111112211122121212122121112112122111222121222221111111111111111111111", "positions_angstrom": [[4.573, 1.236, 10.932], [0.029, 0.477, 6.159], [8.046, 2.41, 11.29], [1.597, 1.129, 9.934], [0.359, 4.674, 5.52], [0.26, 2.553, 12.242], [9.82, 3.483, 7.542], [9.344, 1.825, 12.116], [0.684, 6.24, 7.729], [6.757, 8.878, 11.52], [0.181, 1.954, 5.507], [3.672, 9.9, 7.811], [10.18, 7.627, 9.932], [10.15, 7.222, 5.531], [4.533, 3.884, 9.455], [7.643, 7.976, 5.608], [10.3, 6.22, 9.082], [6.54, 6.491, 7.407], [8.519, 3.264, 5.239], [5.163, 0.086, 9.922], [1.305, 8.397, 11.948], [5.299, 6.483, 8.418], [2.772, 0.63, 7.21], [7.199, 3.378, 12.275], [7.922, 9.901, 11.066], [7.267, 3.893, 7.461], [9.726, 9.904, 8.68], [2.146, 5.301, 10.728], [4.418, 3.445, 7.91], [9.18, 8.419, 6.035], [9.658, 9.838, 5.359], [4.358, 3.107, 6.34], [4.987, 6.878, 5.328], [2.139, 1.494, 8.438], [0.365, 5.485, 12.934], [1.559, 10.446, 6.367], [3.848, 8.057, 12.68], [0.732, 6.16, 6.099], [6.57, 6.749, 5.818], [5.209, 8.008, 9.011], [3.713, 6.039, 5.991], [9.44, 8.628, 7.654], [3.912, 6.239, 7.595], [5.116, 2.657, 10.329], [4.344, 9.366, 9.213], [2.899, 6.701, 10.551], [8.556, 4.02, 8.416], [9.779, 0.637, 7.603], [7.349, 0.926, 11.218], [3.797, 1.615, 15.204], [2.232, 6.563, 5.598], [0.856, 2.346, 10.735], [5.413, 5.268, 9.5], [9.28, 9.289, 11.857], [8.354, 3.133, 9.816], [10.284, 8.06, 11.52], [7.074, 5.351, 5.168], [8.817, 5.601, 8.739], [9.931, 6.691, 12.359], [9.993, 3.36, 5.93], [0.667, 5.247, 10.059], [2.948, 1.062, 10.867], [3.708, 4.437, 5.643], [0.531, 10.346, 9.67], [3.584, 1.677, 6.251], [1.865, 5.293, 12.346], [7.146, 3.866, 5.836], [3.071, 4.153, 10.115], [3.145, 9.097, 10.252], [8.368, 9.87, 9.522], [2.823, 8.069, 11.441], [5.812, 2.971, 5.606], [6.834, 2.375, 18.372], [0.634, 6.501, 23.779], [7.638, 6.5, 23.772], [4.137, 10.382, 22.302], [5.886, 2.546, 23.402], [7.637, 10.384, 22.303], [5.887, 4.017, 22.009], [9.389, 6.545, 21.816], [9.386, 2.546, 23.409], [0.375, 9.262, 17.835], [8.229, 7.433, 16.458], [9.371, 3.971, 18.42], [9.308, 9.731, 19.45], [5.888, 6.544, 21.816], [9.388, 4.017, 22.018], [1.794, 1.504, 15.256], [7.546, 10.421, 20.173], [5.693, 7.878, 19.081], [5.962, 5.999, 19.581], [7.637, 5.131, 22.299], [7.633, 3.694, 23.829], [0.785, 5.339, 20.138], [0.637, 5.133, 22.305], [2.475, 4.296, 19.61], [6.613, 0.65, 15.294], [5.883, 3.399, 14.98], [10.433, 2.315, 17.627], [2.251, 1.034, 19.517], [8.137, 9.258, 17.537], [6.717, 7.708, 15.293], [2.384, 1.297, 21.819], [2.386, 9.27, 22.018], [7.53, 0.75, 17.163], [0.643, 10.456, 20.17], [1.906, 1.179, 17.548], [0.635, 10.384, 22.305], [5.889, 1.294, 21.819], [7.705, 4.077, 17.319], [2.383, 6.548, 21.821], [1.973, 10.011, 14.914], [4.137, 5.132, 22.3], [5.812, 4.8, 17.924], [4.138, 6.498, 23.775], [4.194, 5.245, 20.175], [9.386, 9.268, 22.013], [4.138, 3.691, 23.827], [3.861, 2.554, 19.562], [5.888, 9.266, 22.012], [5.631, 1.486, 19.708], [8.554, 2.469, 16.453], [7.61, 5.099, 20.247], [0.636, 1.251, 23.78], [2.325, 5.5, 18.01], [9.389, 5.797, 19.499], [2.387, 2.546, 23.405], [8.122, 5.327, 15.742], [7.635, 8.942, 23.83], [0.634, 8.944, 23.83], [2.848, 8.569, 18.972], [1.631, 7.625, 16.387], [1.257, 7.503, 18.457], [2.386, 7.796, 23.406], [4.137, 8.941, 23.829], [0.637, 3.694, 23.832], [10.383, 6.189, 17.45], [7.637, 1.251, 23.778], [9.999, 7.746, 19.546], [4.136, 1.249, 23.774], [2.387, 4.018, 22.016], [9.386, 1.297, 21.822], [5.887, 7.794, 23.402], [9.386, 7.795, 23.402], [10.491, 0.711, 15.96], [4.325, 8.662, 16.632], [1.16, 2.758, 19.357], [5.651, 0.229, 18.036], [7.837, 6.332, 18.161], [3.845, 8.315, 14.676], [0.38, 5.701, 14.536], [10.193, 4.065, 12.585], [1.048, 3.504, 16.24], [4.132, 0.017, 20.009], [9.636, 8.326, 15.264], [1.285, 5.448, 16.164], [4.555, 9.125, 18.374], [4.543, 5.119, 16.409], [4.978, 1.249, 12.538], [5.423, 1.752, 14.359], [2.959, 5.49, 15.28], [9.256, 0.939, 18.392], [1.209, 2.082, 13.459], [0.544, 9.303, 15.958], [7.84, 4.45, 13.89], [6.789, 8.292, 13.399]]}, "structure_after_r2SCAN": {"cell_angstrom": [10.5, 10.5, 29.0], "elements": "Si Si Si Si O Si O O O O O O O O Si O Si O O O O Si Si O Si O Si Si O Si O Si O O Si O O Si Si O Si O O O Si O Si O O O O O O O O Si O O O Si O O O O O O Si O O O Si O O O O Hf Hf Hf O O Hf O Hf O Hf O O Hf O O Hf Hf O O Hf Hf O O Hf Hf O O O O Hf O O Hf O Hf O O Hf O O O O O O O Hf O O O O Hf Hf O O O O O Hf Hf O O O O O O O O Hf Hf O O O O O Hg O O O O O Ta Ta Hg O Ta O O O Ta Hg Hg", "tags": "1011010101001010100110011001000000101001000111001101111100101101010111101222222221111221111221211111112211122121212122121112112122111222121222221111111111111111111111", "positions_angstrom": [[4.484, 1.204, 10.904], [0.029, 0.477, 6.159], [7.914, 2.335, 11.163], [1.553, 1.088, 9.899], [0.359, 4.674, 5.52], [0.085, 2.461, 12.115], [9.82, 3.483, 7.542], [9.175, 1.718, 12.013], [0.684, 6.24, 7.729], [6.688, 8.796, 11.381], [0.181, 1.954, 5.507], [3.672, 9.9, 7.811], [10.161, 7.637, 9.876], [10.15, 7.222, 5.531], [4.488, 3.882, 9.454], [7.643, 7.976, 5.608], [10.288, 6.221, 9.06], [6.54, 6.491, 7.407], [8.519, 3.264, 5.239], [5.072, 0.035, 9.938], [1.2, 8.367, 11.915], [5.299, 6.483, 8.418], [2.772, 0.63, 7.21], [7.038, 3.394, 12.007], [7.831, 9.866, 11.01], [7.267, 3.893, 7.461], [9.726, 9.904, 8.68], [2.065, 5.258, 10.73], [4.418, 3.445, 7.91], [9.18, 8.419, 6.035], [9.658, 9.838, 5.359], [4.358, 3.107, 6.34], [4.987, 6.878, 5.328], [2.139, 1.494, 8.438], [0.117, 5.369, 12.762], [1.559, 10.446, 6.367], [3.767, 8.144, 12.547], [0.732, 6.16, 6.099], [6.57, 6.749, 5.818], [5.183, 7.993, 9.025], [3.713, 6.039, 5.991], [9.44, 8.628, 7.654], [3.912, 6.239, 7.595], [5.031, 2.616, 10.3], [4.287, 9.327, 9.2], [2.807, 6.657, 10.548], [8.556, 4.02, 8.416], [9.779, 0.637, 7.603], [7.183, 0.868, 11.141], [3.395, 1.382, 15.121], [2.232, 6.563, 5.598], [0.746, 2.281, 10.642], [5.38, 5.262, 9.509], [9.183, 9.266, 11.815], [8.317, 3.058, 9.733], [10.183, 8.042, 11.465], [7.074, 5.351, 5.168], [8.817, 5.601, 8.739], [9.787, 6.657, 12.233], [9.993, 3.36, 5.93], [0.612, 5.21, 10.022], [2.863, 1.018, 10.873], [3.708, 4.437, 5.643], [0.529, 10.289, 9.65], [3.584, 1.677, 6.251], [1.686, 5.254, 12.333], [7.146, 3.866, 5.836], [3.028, 4.135, 10.131], [3.005, 9.051, 10.132], [8.351, 9.904, 9.489], [2.696, 8.063, 11.351], [5.812, 2.971, 5.606], [6.25, 1.948, 18.185], [0.006, 5.978, 23.496], [7.01, 5.978, 23.489], [3.51, 9.859, 22.018], [5.259, 2.024, 23.119], [7.009, 9.861, 22.02], [5.259, 3.494, 21.726], [8.761, 6.023, 21.533], [8.758, 2.023, 23.125], [-0.293, 8.856, 17.559], [7.768, 7.029, 16.27], [8.737, 3.572, 18.055], [8.712, 9.261, 19.225], [5.26, 6.022, 21.533], [8.76, 3.495, 21.735], [1.389, 1.13, 15.129], [6.928, 9.932, 19.884], [4.976, 7.447, 19.025], [5.357, 5.546, 19.343], [7.01, 4.609, 22.016], [7.005, 3.171, 23.546], [0.107, 4.776, 19.882], [0.009, 4.611, 22.021], [1.828, 3.822, 19.36], [6.083, 0.146, 15.174], [5.702, 3.006, 15.145], [9.79, 1.905, 17.358], [1.649, 0.508, 19.242], [7.532, 8.812, 17.363], [6.307, 7.287, 15.014], [1.756, 0.775, 21.536], [1.758, 8.747, 21.735], [6.956, 0.283, 17.069], [0.046, 9.954, 19.912], [1.473, 0.689, 17.268], [0.007, 9.861, 22.022], [5.261, 0.772, 21.536], [7.019, 3.576, 16.953], [1.755, 6.026, 21.538], [1.526, 9.678, 14.688], [3.509, 4.61, 22.017], [5.205, 4.362, 17.669], [3.511, 5.976, 23.491], [3.581, 4.739, 19.891], [8.758, 8.746, 21.73], [3.51, 3.169, 23.544], [3.218, 2.101, 19.312], [5.26, 8.744, 21.729], [4.976, 1.103, 19.479], [7.966, 1.941, 16.23], [6.992, 4.597, 19.964], [0.008, 0.729, 23.496], [1.701, 5.165, 17.824], [8.751, 5.337, 19.208], [1.759, 2.023, 23.122], [7.69, 4.968, 15.58], [7.008, 8.42, 23.546], [0.006, 8.421, 23.547], [2.155, 8.402, 18.649], [1.087, 7.274, 16.171], [0.657, 7.157, 18.213], [1.758, 7.274, 23.123], [3.51, 8.418, 23.545], [0.009, 3.172, 23.549], [9.761, 5.866, 17.183], [7.009, 0.729, 23.495], [9.431, 7.29, 19.319], [3.508, 0.727, 23.49], [1.759, 3.496, 21.732], [8.758, 0.774, 21.539], [5.259, 7.272, 23.119], [8.758, 7.273, 23.119], [10.022, 0.377, 15.719], [3.86, 8.086, 16.496], [0.56, 2.246, 19.057], [5.011, -0.173, 17.809], [7.177, 6.004, 17.964], [3.559, 8.082, 14.526], [-0.14, 5.398, 14.356], [9.998, 3.983, 12.262], [0.517, 3.135, 16.093], [3.557, -0.42, 19.805], [9.109, 8.036, 15.016], [0.722, 5.056, 15.984], [3.969, 8.72, 18.2], [3.929, 4.806, 16.227], [4.848, 1.184, 12.509], [5.065, 1.458, 14.378], [2.381, 5.127, 15.074], [8.701, 0.501, 18.2], [0.962, 1.977, 13.366], [0.051, 8.948, 15.705], [7.508, 4.273, 13.707], [6.566, 8.055, 13.203]]}, "run_times": ["melt and quench of 2 cells with the learned potential PET-MAD, 64 runs (166 atoms): 2,967 to 5,848 s each on 4 vCPUs (AMD EPYC, Intel Xeon).", "r²SCAN relaxation, 120 runs (166 atoms): 178 to 1,209 s each on 16 vCPUs (AMD EPYC, Intel Xeon).", "HSE06 single point, 3 runs (166 atoms): 631 to 930 s each on 16 vCPUs (AMD EPYC, Intel Xeon)."]}